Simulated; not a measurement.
{"material": "amorphous SiO₂/largely crystalline HfO₂ with an oxide layer of 50% Ce and 50% Po", "family": "dipole layers between amorphous silica and largely crystalline hafnia", "design": {"dopant": "Ce", "codopant": "Po", "share": 50}, "added_cations_1e14_per_cm2": {"Ce": 3.63, "Po": 3.63}, "method": "Learned potentials made this structure. NEP89 quenched the two films, and PET-MAD relaxed them, and then, with every mass set to 25 u, melted the middle of the stack at 5000 K, held it at 3200 K for 4.5 ps, cooled it to 1400 K in 9 ps and then to 100 K, and relaxed it. r²SCAN at 500 eV (PAW, Γ point, dipole correction) then relaxed it for up to 12 steps, towards 0.12 eV/Å. Atoms tagged 0 stayed where the potentials put them, and those tagged 2 moved as one body. The undoped stacks' and crystalline oxides' values were calculated beforehand in the DFT code, with the same PAW files. A threshold shift is the vacuum step of a blank, which is the same stack with a layer of HfO₂, less this stack's.", "check_against_measurements": "This method missed its check: for six elements, differences between mean shifts were 0.32 V off, where 0.25 was allowed and predicting no change gives 0.44. That supports a large change's direction, and not its size. The other quantities are unchecked. No measured shift was compared for Ce. No measured shift was compared for Po.", "limits": "There is no silicon channel, gate metal or fixed charge, and the layer was put at the interface by hand. The potentials have no explicit long-range electrostatics. PET-MAD's energies favour large dipoles more than r²SCAN's do, so it probably exaggerates differences between layers. The slab's free faces can set its gap. The melt's height is fixed by an assumed volume for each oxide, which the added thickness mostly repeats.", "note": "This is one small glass. Its step scatters from glass to glass by 0.6 to 1.2 V, depending on the layer, so only the mean of many is a prediction. A state's shares are as the DFT code divides it among the atoms, and another division would give other shares.", "zero_of_the_shifts": "The blank only adds HfO₂ to HfO₂, which should shift nothing, yet its vacuum step lies 0.26 ± 0.05 V from that of the stack with no layer, for an unknown cause. So the zero of these shifts is unsure by about that much, and those from the blank were mostly more negative than the measured ones.", "threshold_shift_of_all_cells_V": {"mean": -0.741, "standard_error": 0.06, "cells": 122, "mean_from_the_stack_with_no_layer": -0.474}, "r2SCAN": {"vacuum_step_hafnia_less_silica_eV": -0.418, "slab_gap_eV": 0.985, "highest_filled_state_shares": {"O": 0.92, "Si": 0.0, "Hf": 0.07, "Ce": 0.0, "Po": 0.0}, "lowest_empty_state_shares": {"O": 0.03, "Si": 0.0, "Hf": 0.0, "Ce": 0.97, "Po": 0.0}, "threshold_shift_V": -1.404, "largest_force_left_eV_per_angstrom": 0.34, "dopants": {"Ce": {"effective_coordination_number": 3.85, "oxygen_bond_angstrom": 2.163, "share_of_its_oxygens_on_Si": 0.5, "share_of_its_oxygens_on_Hf": 0.31}, "Po": {"effective_coordination_number": 4.02, "oxygen_bond_angstrom": 2.104, "share_of_its_oxygens_on_Si": 0.44, "share_of_its_oxygens_on_Hf": 0.44}}, "Si_O_Si_bridges": 37, "oxygens_on_one_Si": 22, "O_O_bonds": 0}, "structure_from_the_learned_potentials": {"cell_angstrom": [10.5, 10.5, 29.0], "elements": "O O Si O O O O O O Si Si Si Si O O Si O Si O O O Si Si O O Si O O Si O O O O Si O Si Si O O Si O O O O O O O O Si O O O Si O O O O Si Si Si Si O Si Si O O O O O Si O O Hf O O Hf O Hf Hf O O O Hf Hf O O Hf O Hf O Hf O O O Hf O Hf O O O O O Hf O O O O O O O O O O O O O O O O Hf O O Hf Hf O O O Hf O O Hf Hf O O O Hf O O Hf Hf O Hf Hf Hf O Ce Po Po O O O O O O O O O Po O Ce O O O Ce O Po Ce O", "tags": "110010010100100011101110111010101001111001101001011001010110000100111010212121212121211122222212111112212222111211112111111211222211222212212122111111111111111111111111", "positions_angstrom": [[7.734, 7.111, 13.528], [4.288, 8.588, 9.726], [0.344, 5.976, 6.043], [9.718, 9.804, 5.232], [2.836, 4.939, 9.003], [4.152, 6.838, 7.73], [7.251, 0.693, 5.116], [5.622, 4.715, 18.035], [0.529, 8.757, 7.35], [6.567, 1.464, 10.478], [0.458, 9.596, 8.722], [3.5, 6.407, 6.303], [7.23, 5.582, 13.172], [6.832, 5.11, 6.593], [0.654, 3.058, 7.774], [5.507, 4.121, 6.461], [7.076, 0.268, 9.487], [9.512, 8.671, 11.101], [6.937, 3.038, 10.088], [6.113, 8.684, 7.735], [2.764, 1.69, 9.225], [4.332, 4.387, 9.202], [6.95, 4.712, 10.144], [4.323, 5.068, 5.846], [1.268, 10.091, 18.131], [3.156, 0.261, 12.971], [2.885, 1.603, 12.016], [5.189, 3.599, 7.969], [1.195, 2.061, 8.918], [5.562, 2.706, 5.589], [7.36, 5.234, 11.596], [8.28, 10.356, 7.319], [3.036, 0.295, 20.152], [6.818, 10.139, 8.002], [4.544, 0.043, 5.199], [2.309, 4.892, 16.971], [3.601, 1.954, 10.605], [4.492, 0.366, 13.865], [9.659, 9.044, 9.511], [5.759, 1.071, 5.753], [3.595, 9.379, 7.35], [1.482, 4.529, 12.723], [9.564, 5.829, 15.861], [9.48, 6.137, 6.972], [3.275, 5.963, 16.26], [8.721, 3.647, 7.323], [3.735, 7.748, 5.341], [1.716, 9.193, 9.697], [0.486, 8.895, 5.716], [0.686, 2.754, 10.3], [10.264, 7.377, 11.713], [1.92, 6.02, 6.52], [4.563, 8.34, 8.154], [9.986, 3.251, 15.419], [1.916, 9.595, 5.271], [5.498, 5.346, 9.793], [0.292, 7.362, 5.146], [2.91, 8.576, 10.626], [3.039, 1.772, 19.475], [8.717, 0.44, 5.848], [3.476, 9.358, 5.722], [0.119, 4.393, 5.564], [10.071, 3.192, 6.558], [8.911, 4.425, 15.355], [9.642, 1.796, 5.846], [0.574, 0.648, 8.346], [8.337, 5.616, 18.288], [10.209, 8.222, 16.378], [3.985, 3.519, 10.594], [8.234, 5.179, 7.46], [7.974, 5.366, 9.054], [5.866, 0.78, 7.349], [6.545, 5.718, 22.358], [10.177, 5.356, 20.262], [4.796, 6.832, 22.067], [4.573, 4.254, 19.743], [6.543, 4.345, 23.83], [1.373, 4.226, 19.712], [1.297, 3.055, 23.458], [1.699, 7.528, 14.294], [3.046, 4.346, 23.828], [10.081, 8.085, 19.418], [8.296, 8.305, 23.454], [8.652, 9.602, 16.296], [1.298, 9.56, 21.871], [9.877, 3.06, 19.08], [8.219, 9.324, 19.688], [10.064, 0.179, 20.14], [3.044, 5.718, 22.355], [3.045, 9.595, 23.83], [10.046, 0.472, 22.354], [10.046, 4.348, 23.83], [3.046, 1.905, 23.884], [6.546, 7.155, 23.882], [9.852, 6.786, 17.779], [1.297, 4.309, 21.874], [6.451, 6.679, 18.303], [2.034, 3.835, 15.774], [8.033, 8.183, 17.751], [3.008, 5.468, 20.289], [10.149, 0.579, 16.389], [8.294, 4.31, 21.875], [8.296, 3.054, 23.457], [9.983, 2.161, 12.988], [10.046, 1.907, 23.882], [3.045, 7.154, 23.88], [4.796, 1.583, 22.067], [10.046, 7.158, 23.882], [8.992, 9.169, 14.291], [2.94, 2.981, 20.556], [3.024, 4.18, 18.223], [8.294, 9.559, 21.87], [7.053, 2.846, 19.535], [4.528, 2.188, 18.96], [1.018, 5.506, 17.832], [4.741, 7.531, 18.367], [8.295, 6.834, 22.066], [2.95, 8.237, 20.01], [6.433, 5.438, 20.202], [10.331, 1.204, 18.362], [6.666, 8.098, 19.923], [6.594, 0.137, 20.198], [4.926, 0.21, 15.914], [6.545, 0.469, 22.357], [1.64, 2.113, 18.708], [3.718, 8.957, 15.829], [10.045, 9.598, 23.823], [1.297, 8.305, 23.454], [4.795, 9.556, 21.873], [1.297, 1.586, 22.067], [6.363, 1.348, 18.481], [1.293, 9.128, 19.858], [4.797, 4.307, 21.872], [6.546, 1.905, 23.883], [6.546, 9.596, 23.829], [4.796, 8.302, 23.456], [5.125, 10.218, 18.003], [8.295, 1.586, 22.066], [3.045, 0.469, 22.358], [4.776, 9.026, 19.638], [1.295, 6.835, 22.065], [8.369, 4.275, 19.775], [10.045, 5.72, 22.358], [4.797, 3.054, 23.456], [5.227, 8.009, 13.296], [4.092, 7.13, 14.702], [1.757, 9.913, 15.978], [5.64, 4.353, 15.998], [6.751, 9.757, 15.53], [3.123, 9.507, 11.939], [1.825, 0.377, 13.93], [5.91, 1.846, 16.556], [7.61, 3.915, 16.172], [7.403, 1.195, 11.86], [5.799, 5.187, 13.806], [2.613, 7.047, 11.072], [8.274, 0.299, 18.134], [7.056, 9.099, 13.218], [8.498, 4.756, 13.806], [1.143, 2.731, 14.243], [4.995, 1.155, 10.593], [2.982, 0.968, 16.307], [10.146, 10.032, 11.846], [1.62, 5.188, 10.868], [7.913, 8.657, 11.348], [9.484, 1.389, 11.281], [10.256, 7.277, 14.089], [6.049, 6.374, 16.173]]}, "structure_after_r2SCAN": {"cell_angstrom": [10.5, 10.5, 29.0], "elements": "O O Si O O O O O O Si Si Si Si O O Si O Si O O O Si Si O O Si O O Si O O O O Si O Si Si O O Si O O O O O O O O Si O O O Si O O O O Si Si Si Si O Si Si O O O O O Si O O Hf O O Hf O Hf Hf O O O Hf Hf O O Hf O Hf O Hf O O O Hf O Hf O O O O O Hf O O O O O O O O O O O O O O O O Hf O O Hf Hf O O O Hf O O Hf Hf O O O Hf O O Hf Hf O Hf Hf Hf O Ce Po Po O O O O O O O O O Po O Ce O O O Ce O Po Ce O", "tags": "110010010100100011101110111010101001111001101001011001010110000100111010212121212121211122222212111112212222111211112111111211222211222212212122111111111111111111111111", "positions_angstrom": [[7.769, 6.786, 13.556], [4.296, 8.597, 9.72], [0.344, 5.976, 6.043], [9.718, 9.804, 5.232], [2.818, 4.898, 9.074], [4.152, 6.838, 7.73], [7.251, 0.693, 5.116], [5.686, 4.31, 17.92], [0.529, 8.757, 7.35], [6.548, 1.424, 10.455], [0.458, 9.596, 8.722], [3.5, 6.407, 6.303], [7.241, 5.288, 13.144], [6.832, 5.11, 6.593], [0.654, 3.058, 7.774], [5.507, 4.121, 6.461], [7.09, 0.217, 9.492], [9.48, 8.423, 11.006], [6.926, 2.972, 10.005], [6.113, 8.684, 7.735], [2.703, 1.738, 9.305], [4.333, 4.373, 9.231], [6.949, 4.64, 10.103], [4.323, 5.068, 5.846], [1.326, 9.656, 18.004], [3.206, 0.213, 12.984], [2.957, 1.611, 12.072], [5.189, 3.599, 7.969], [1.137, 2.066, 8.953], [5.562, 2.706, 5.589], [7.421, 5.06, 11.558], [8.28, 10.356, 7.319], [3.01, -0.107, 20.04], [6.818, 10.139, 8.002], [4.544, 0.043, 5.199], [2.423, 4.462, 16.863], [3.629, 1.95, 10.626], [4.545, 0.213, 13.866], [9.653, 9.004, 9.471], [5.759, 1.071, 5.753], [3.595, 9.379, 7.35], [1.159, 4.645, 12.636], [9.611, 5.448, 15.766], [9.48, 6.137, 6.972], [3.431, 5.5, 16.147], [8.721, 3.647, 7.323], [3.735, 7.748, 5.341], [1.714, 9.194, 9.694], [0.486, 8.895, 5.716], [0.503, 2.646, 10.317], [10.325, 7.1, 11.438], [1.92, 6.02, 6.52], [4.563, 8.34, 8.154], [10.061, 2.925, 15.275], [1.916, 9.595, 5.271], [5.518, 5.338, 9.781], [0.292, 7.362, 5.146], [2.921, 8.581, 10.608], [3.001, 1.365, 19.343], [8.717, 0.44, 5.848], [3.476, 9.358, 5.722], [0.119, 4.393, 5.564], [10.071, 3.192, 6.558], [8.931, 4.05, 15.27], [9.642, 1.796, 5.846], [0.574, 0.648, 8.346], [8.394, 5.189, 18.206], [10.328, 7.804, 16.314], [4.107, 3.474, 10.606], [8.234, 5.179, 7.46], [7.984, 5.341, 9.048], [5.866, 0.78, 7.349], [6.616, 5.263, 22.261], [10.213, 4.754, 20.104], [4.867, 6.377, 21.97], [4.775, 3.663, 19.647], [6.614, 3.89, 23.733], [1.6, 3.93, 19.661], [1.368, 2.6, 23.361], [1.794, 7.195, 14.201], [3.118, 3.891, 23.732], [10.163, 7.614, 19.344], [8.367, 7.85, 23.357], [8.696, 9.134, 16.229], [1.369, 9.105, 21.774], [9.31, 2.406, 18.714], [8.286, 8.852, 19.624], [10.1, -0.278, 20.045], [3.116, 5.263, 22.258], [3.116, 9.14, 23.733], [10.117, 0.017, 22.257], [10.117, 3.893, 23.734], [3.117, 1.45, 23.788], [6.617, 6.7, 23.786], [9.923, 6.334, 17.71], [1.368, 3.854, 21.777], [6.515, 6.266, 18.222], [2.104, 3.458, 15.625], [8.119, 7.71, 17.664], [3.143, 5.056, 20.185], [10.164, 0.137, 16.298], [8.365, 3.855, 21.778], [8.367, 2.599, 23.36], [9.934, 1.874, 12.892], [10.117, 1.451, 23.785], [3.116, 6.699, 23.783], [4.867, 1.128, 21.97], [10.117, 6.702, 23.785], [9.115, 8.757, 14.244], [3.061, 2.554, 20.447], [3.126, 3.708, 18.095], [8.365, 9.104, 21.773], [6.711, 2.51, 19.67], [4.499, 1.667, 18.77], [1.13, 5.097, 17.703], [4.818, 7.152, 18.226], [8.366, 6.379, 21.969], [3.006, 7.82, 19.871], [6.512, 5.038, 20.097], [10.266, 0.771, 18.27], [6.718, 7.658, 19.842], [6.682, -0.301, 20.12], [4.982, -0.148, 15.899], [6.616, 0.014, 22.26], [1.503, 1.79, 18.758], [3.733, 8.614, 15.71], [10.116, 9.143, 23.726], [1.368, 7.85, 23.357], [4.866, 9.101, 21.776], [1.368, 1.131, 21.97], [6.431, 0.934, 18.459], [1.357, 8.715, 19.758], [4.868, 3.852, 21.775], [6.618, 1.45, 23.786], [6.617, 9.141, 23.732], [4.867, 7.847, 23.359], [5.247, 9.803, 17.937], [8.366, 1.13, 21.969], [3.116, 0.014, 22.261], [4.837, 8.588, 19.547], [1.366, 6.38, 21.968], [8.311, 3.826, 19.673], [10.116, 5.265, 22.261], [4.868, 2.598, 23.359], [5.278, 7.778, 13.152], [4.205, 6.836, 14.655], [1.764, 9.644, 15.929], [5.7, 3.996, 15.902], [6.782, 9.286, 15.418], [3.118, 9.503, 11.915], [1.879, 0.339, 13.929], [6.054, 1.417, 16.523], [7.651, 3.529, 16.084], [7.397, 1.144, 11.821], [5.788, 4.885, 13.715], [2.627, 7.049, 11.032], [8.291, -0.221, 18.047], [7.11, 8.747, 13.182], [8.476, 4.389, 13.736], [1.154, 2.611, 13.964], [4.98, 1.082, 10.555], [3.084, 0.576, 16.397], [10.02, 9.747, 11.874], [1.377, 5.377, 10.781], [7.901, 8.274, 11.254], [9.433, 1.094, 11.217], [10.354, 6.922, 14.061], [6.163, 5.987, 16.074]]}, "run_times": ["melt and quench of 2 cells with the learned potential PET-MAD, 64 runs (168 atoms): 2,161 to 6,933 s each on 4 vCPUs (AMD EPYC, Intel Xeon).", "r²SCAN relaxation, 127 runs (168 atoms): 713 to 6,654 s each on 16 vCPUs (AMD EPYC, Intel Xeon).", "HSE06 single point, 4 runs (168 atoms): 959 to 1,657 s each on 16 vCPUs (AMD EPYC, Intel Xeon).", "r²SCAN relaxation, with no result as it passed its time limit: 21,604 s on 16 vCPUs (Intel Xeon)."]}